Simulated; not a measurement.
{"formula": "KCu2(SeO4)2(OH)2", "space_group": "C2/m", "property": "relaxed structure and formation energy", "method": {"name": "r²SCAN", "program": "dft", "known_error": "On oxides and halides in our tests, it missed measured formation enthalpies by 0.07 eV per atom and volumes by 1% on average. Its competing phases and elements may have used any of our builds. Put on one zero, their energies agreed within 0.13 meV per atom in nine of ten, but about one magnetic run in fifty ended in another state."}, "notes": ["A learned potential took the relaxation's first steps, and DFT finished it. No distortion of lower symmetry was looked for, except any that an order of spins or orbitals brings, so the crystal may be unstable against one.", "The hull is built from a list of measured and predicted phases of these elements, in the same method. Most of those were relaxed by a learned potential and then loosely by DFT, which in a few left the potential's cell as it was.", "In our tests the cohesive energies of 22 transition metals missed by 0.4 eV per atom on average, and a compound carries its elements' errors in proportion.", "A label such as O1 counts that element's sites, in the structure's order.", "Its gap is called direct or indirect in the zone of the magnetic cell, which is twice as large as the crystal's primitive cell and folds its bands.", "r²SCAN can choose the wrong magnetic order, or give one to a crystal that really has none."], "caution": "Some of these results are doubtful; see the notes after them.", "values": {"formation_energy_eV_per_atom": -0.882, "energy_above_hull_meV_per_atom": 61, "cohesive_energy_eV_per_atom": 3.63, "band_gap_eV": 0.5, "gap_is_direct": false, "least_direct_gap_eV": 0.52, "density_g_per_cm3": 3.13, "volume_Å3_per_atom": 15.17, "magnetic_order": "antiferromagnetic", "kind_of_order_is_decided_in_this_method": false, "net_moment_μB_per_formula_unit": 0.0, "dimensions_of_bonding": 3, "is_polar": false, "nearest_neighbours_Å": {"H–O": 1.0, "Se–O": 1.61, "Cu–O": 1.87, "K–O": 2.69}, "neighbours": {"K": "8 O (2 at 2.69, 4 at 2.85 and 2 at 3.02 Å) [distorted KO₈ hexagonal bipyramid]", "Cu": "4 O at 1.87 Å [CuO₄ square, angles 86 to 94°]", "H": "1 O at 1.00 Å, facing 1 O at 1.67 Å (O–H···O 174°)", "Se": "4 O (1 at 1.61, 1 at 1.62 and 2 at 1.69 Å) [SeO₄ tetrahedron, angles 106 to 118°]", "O1": "1 Se at 1.61 Å and 1 K at 2.69 Å", "O2": "1 H at 1.00 Å, 2 Cu at 1.87 Å (Cu–O–Cu 142°) and 1 K at 3.02 Å", "O3": "1 Se at 1.62 Å", "O4": "1 Se at 1.69 Å, 1 Cu at 1.87 Å (Se–O–Cu 115°) and 1 K at 2.85 Å"}, "shortest_distances_of_other_pairs_Å": {"Cu–Cu": 3.55, "K–Cu": 3.85}, "lowest_mixture_of_other_formulas": [{"formula": "KCu2H3Se2O10", "space_group": "C2/m", "share_of_atoms": 0.706, "formation_energy_eV_per_atom": -0.985, "structure_is_from": "our own calculations"}, {"formula": "K2Cu2(SeO4)3", "space_group": "P2_12_12_1", "share_of_atoms": 0.186, "formation_energy_eV_per_atom": -1.026, "structure_is_by_analogy": true}, {"formula": "CuSeO4", "space_group": "Pnma", "share_of_atoms": 0.059, "formation_energy_eV_per_atom": -0.693, "structure_is_from": "the Materials Project"}, {"formula": "O2", "space_group": "C2/m", "share_of_atoms": 0.026, "formation_energy_eV_per_atom": -0.028, "structure_is_from": "the Materials Project"}, {"formula": "Cu3O4", "space_group": "P2_1/c", "share_of_atoms": 0.023, "formation_energy_eV_per_atom": -0.668, "structure_is_by_analogy": true}], "energy_above_that_mixture_meV_per_atom": 61}, "structure": {"cell": {"a": 11.873, "b": 7.095, "c": 6.764, "beta": 115.18}, "sites": [["K", "2a", 0, 0, 0], ["Cu", "4f", 0.25, 0.25, 0.5], ["H", "4i", 0.2809, 0, 0.3009], ["Se", "4i", 0.2886, 0, 0.8832], ["O", "4i", 0.1384, 0, 0.7719], ["O", "4i", 0.2425, 0, 0.4061], ["O", "4i", 0.3601, 0, 0.147], ["O", "8j", 0.1603, 0.3087, 0.2047]], "relaxed_in": "r²SCAN", "before_relaxation": {"source": "a calculated one from the Alexandria database", "space_group": "C2/m", "cell": {"a": 11.959, "b": 7.21, "c": 6.887, "beta": 116.65}, "sites": [["K", "2a", 0, 0, 0], ["Cu", "4f", 0.25, 0.25, 0.5], ["H", "4i", 0.2853, 0, 0.3047], ["Se", "4i", 0.2861, 0, 0.8826], ["O", "4i", 0.1326, 0, 0.7655], ["O", "4i", 0.2449, 0, 0.4058], ["O", "4i", 0.3611, 0, 0.15], ["O", "8j", 0.161, 0.3082, 0.2019]]}}, "notes_on_the_results": {"notes": ["Through its 4 O, Cu shares corners with 2 Cu (Cu–O–Cu 142°) and 2 Se. Through its 4 O, Se shares corners with 2 Cu. That count leaves out K.", "The formation energy is relative to bcc K, fcc Cu, H₂ molecules, trigonal Se and O₂ molecules.", "The magnetic order is undecided, since the lowest states are too close to rank with confidence.", "The gap depends on the order: in r²SCAN and on the same k-points, another state, with a net moment of 1.0 μB per formula unit, has no gap.", "In its magnetic order, a distortion shifts atoms by up to 0.01 Å, which is averaged out in the structure that is given.", "Without a U, the gap in r²SCAN of a compound with moments on an open d shell can be several times too narrow."]}, "run_times": {"relaxation_and_ground_state": ["The learned potential PET-MAD, first guess at the structure, which DFT may not use (17 atoms): 15 s on 4 vCPUs (AMD EPYC).", "r²SCAN single point, 2 runs (17 atoms): 18 s (105 k-points, light settings) and 24 s (48 k-points, spin-polarised) on 4 vCPUs (Intel Xeon).", "r²SCAN single point, 19 runs (spin-polarised): from 5 s (17 atoms, 105 k-points, light settings) to 2.0 min (68 atoms, 96 k-points) on 16 vCPUs, summing to 8.5 min.", "r²SCAN relaxation, 3 runs (spin-polarised): from 16 s (17 atoms, 180 k-points, 7 steps) to 55 s (34 atoms, 40 k-points, 5 steps) on 16 vCPUs, summing to 96 s.", "r²SCAN single point (17 atoms, 105 k-points, spin-polarised, light settings): 21 s on 16 vCPUs (AMD EPYC).", "r²SCAN single point with band energies, 3 runs (34 atoms, 192 k-points, spin-polarised): from 2.4 min (bands at 156 k-points) to 5.3 min (bands at 60 k-points) on 16 vCPUs, summing to 12 min.", "Together these used 6.1 vCPU-hours."]}}